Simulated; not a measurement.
{"formula": "CrFeCoGe", "space_group": "Imm2", "property": "orbital make-up of the electronic states", "method": {"name": "r²SCAN, with Löwdin's projections of the states", "program": "our DFT code", "known_error": "In our tests on 61 crystals, our DFT code and VASP agreed within 0.05 eV on a centre and 1 point on a share nine times in ten, but another choice of orbitals often changes a share by 10 to 60% of itself, and typically moves a centre by 0.1 eV, or by 0.3 for an early metal's d and 0.7 for a metal's p."}, "notes": ["Our DFT code projects the states on free atoms' orbitals, made orthogonal by Löwdin's method, and our own script averages over energy, so counts and shares are approximate.", "A shell's centre is the mean energy of the middle 80% of its filled states, over all its element's atoms, and its marks are the means around their 10% and 90% points. Its count includes its share of the bonds, so a formally empty shell has one too.", "Energies are from the Fermi level, and states are counted down to −12 eV, or −17 for Cr 3d, Ge 4s and Ge 4p. A shell may have gaps between its marks, so its centre is a mean and needn't be a level. Weight in a distant band can pull a mark far out, and the centre too.", "Densities of states are of both spins, and are converged to about 5%, except beside narrow peaks and in dips. Those at the Fermi level are averaged over about 0.1 eV, so beside a steep edge they take in its tail.", "The rest of the states lies in shells that aren't named, such as most elements' outer s, or in no orbital, as between the atoms. Most metals' empty p shells aren't projected on, so their neighbours' counts and shares take in part of that weight.", "The remaining notes are on the crystal's structure and ground state.", "r²SCAN puts the magnetic metals Cr, Fe and Co too low in energy beside many of their compounds, so one that has been made can seem unstable, most of all where that element is among its competing phases.", "r²SCAN can give a metal moments that are too large, or that the real one lacks, and can choose the wrong order."], "caution": "The crystal's structure or ground state is in some doubt; see the notes after the results.", "structure": {"cell": {"a": 3.927, "b": 3.932, "c": 6.11}, "sites": [["Cr", "2a", 0, 0, 0], ["Fe", "2b", 0, 0.5, 0.2629], ["Co", "2b", 0, 0.5, 0.7515], ["Ge", "2a", 0, 0, 0.5062]], "relaxed_in": "r²SCAN", "starting_structure": "a calculated one from the Materials Cloud three-dimensional crystals database, as copied in the data set Massive Atomic Diversity"}, "values": {"filled_shells": {"Cr 3d": {"electrons_per_atom": 5.1, "centre_eV": -2.24, "lower_mark_eV": -5.0, "upper_mark_eV": -0.5}, "Fe 3d": {"electrons_per_atom": 7.0, "centre_eV": -2.19, "lower_mark_eV": -4.3, "upper_mark_eV": -0.7}, "Co 3d": {"electrons_per_atom": 7.9, "centre_eV": -2.45, "lower_mark_eV": -4.3, "upper_mark_eV": -0.9}, "Ge 4s": {"electrons_per_atom": 1.4, "centre_eV": -10.13, "lower_mark_eV": -11.4, "upper_mark_eV": -4.7}, "Ge 4p": {"electrons_per_atom": 3.2, "centre_eV": -4.67, "lower_mark_eV": -6.6, "upper_mark_eV": -1.8}}, "states_at_the_fermi_level_per_eV_per_atom": 0.39, "mean_states_per_eV_per_atom_in_ranges_from_the_fermi_level": {"−1.5 to 0 eV": 1.1, "−0.3 to 0 eV": 0.53, "0 to 0.3 eV": 0.32, "0 to 1.5 eV": 0.71}, "shares_at_the_fermi_level_percent": {"Cr 3d": 37, "Fe 3d": 28, "Co 3d": 22, "Ge 4p": 6, "Ge 4s": 1, "the rest": 6}, "states_at_the_fermi_level_per_eV_per_atom_of_its_element": {"Cr 3d": 0.58, "Fe 3d": 0.43, "Co 3d": 0.34, "Ge 4s": 0.014, "Ge 4p": 0.096}}, "ground_state": {"method": "r²SCAN", "program": "our DFT code", "energy_above_hull_meV_per_atom": 166, "magnetic_order": "antiferromagnetic"}, "notes_on_the_results": {"notes": ["Within 1.5 eV of the Fermi level the density of states, per eV and atom and averaged over about 0.1 eV, is highest (1.57) at −0.95 eV. Within 1.5 eV of the Fermi level it is lowest (0.28) at +0.25 eV.", "The remaining notes are on the crystal's structure and ground state.", "The crystal's relaxation began in space group F-43m with 4 atoms in the primitive cell, and didn't keep that symmetry.", "Against the structure on which the magnetic orders were first compared, the lowest one's relaxation strains the crystal by up to 7.4% and shifts atoms by up to 0.04 Å."]}, "run_times": {"this_property": ["Our DFT code, r²SCAN single point with density of states (8 atoms, 486 k-points, 3,179-point k-mesh for the density of states, spin-polarised): 88 s on 16 vCPUs (AMD EPYC)."]}}